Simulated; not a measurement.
{"formula": "TlCuAsSe3", "space_group": "P2_1/m", "property": "orbital make-up of the electronic states", "method": {"name": "r²SCAN+rVV10, with Löwdin's projections of the states", "program": "our DFT code", "known_error": "In our tests on 61 crystals, our DFT code and VASP agreed within 0.05 eV on a centre and 1 point on a share nine times in ten, but another choice of orbitals often changes a share by 10 to 60% of itself, and typically moves a centre by 0.1 eV, or by 0.3 for an early metal's d and 0.7 for a metal's p."}, "notes": ["Our DFT code projects the states on free atoms' orbitals, made orthogonal by Löwdin's method, and our own script averages over energy, so counts and shares are approximate.", "A shell's centre is the mean energy of the middle 80% of its filled states, over all its element's atoms, and its marks are the means around their 10% and 90% points. Its count includes its share of the bonds, so a formally empty shell has one too.", "Energies are from the Fermi level, and states are counted down to −12 eV, or −17 for Tl 6s, Tl 6p, As 4s, As 4p and Se 4p. A shell may have gaps between its marks, so its centre is a mean and needn't be a level. Weight in a distant band can pull a mark far out, and the centre too.", "Densities of states are of both spins, and are converged to about 5%, except beside narrow peaks and in dips. Those at the Fermi level are averaged over about 0.1 eV, so beside a steep edge they take in its tail.", "The rest of the states lies in shells that aren't named, such as most elements' outer s, or in no orbital, as between the atoms. Most metals' empty p shells aren't projected on, so their neighbours' counts and shares take in part of that weight.", "These states are calculated without spin–orbit coupling, which would split Se 4p and Tl 6p."], "values": {"filled_shells": {"Tl 6s": {"electrons_per_atom": 1.9, "centre_eV": -4.65, "lower_mark_eV": -6.3, "upper_mark_eV": -1.1}, "Tl 6p": {"electrons_per_atom": 1.1, "centre_eV": null, "lower_mark_eV": null, "upper_mark_eV": -0.7}, "Cu 3d": {"electrons_per_atom": 9.6, "centre_eV": -2.47, "lower_mark_eV": -3.9, "upper_mark_eV": -0.9}, "As 4s": {"electrons_per_atom": 1.9, "centre_eV": -10.27, "lower_mark_eV": -14.6, "upper_mark_eV": -1.9}, "As 4p": {"electrons_per_atom": 2.7, "centre_eV": null, "lower_mark_eV": null, "upper_mark_eV": -2.1}, "Se 4p": {"electrons_per_atom": 4.4, "centre_eV": -2.74, "lower_mark_eV": -5.9, "upper_mark_eV": -0.5}}, "states_at_the_fermi_level_per_eV_per_atom": 0.4, "mean_states_per_eV_per_atom_in_ranges_from_the_fermi_level": {"−1.5 to 0 eV": 0.77, "−0.3 to 0 eV": 0.62, "0 to 0.3 eV": 0.34, "0 to 1.5 eV": 0.11}, "shares_at_the_fermi_level_percent": {"Se 4p": 64, "Cu 3d": 18, "As 4s": 7, "Tl 6s": 4, "Tl 6p": 3, "As 4p": 2, "the rest": 3}, "states_at_the_fermi_level_per_eV_per_atom_of_its_element": {"Tl 6s": 0.099, "Tl 6p": 0.062, "Cu 3d": 0.44, "As 4s": 0.17, "As 4p": 0.045, "Se 4p": 0.51}}, "structure": {"cell": {"a": 8.771, "b": 3.825, "c": 9.039, "beta": 108.45}, "sites": [["Tl", "2e", 0.1967, 0.25, 0.2393], ["Cu", "2e", 0.0719, 0.25, 0.5808], ["As", "2e", 0.6667, 0.25, 0.131], ["Se", "2e", 0.1219, 0.25, 0.8646], ["Se", "2e", 0.5394, 0.25, 0.8385], ["Se", "2e", 0.7793, 0.25, 0.4609]], "relaxed_in": "r²SCAN+rVV10", "starting_structure": "a calculated one from the Alexandria database"}, "ground_state": {"method": "r²SCAN+rVV10", "program": "our DFT code", "energy_above_hull_meV_per_atom": 49, "magnetic_order": "none"}, "notes_on_the_results": {"notes": ["Part of Tl 6p lies far down, among the s bands, which pull its lower mark down to −13.5 eV, and can pull its centre too, which comes out at −4.73 eV, so neither is given as a value.", "Part of As 4p lies far down, among the s bands, which pull its lower mark down to −11.4 eV, and can pull its centre too, which comes out at −4.63 eV, so neither is given as a value.", "Within 1.5 eV of the Fermi level the density of states, per eV and atom and averaged over about 0.1 eV, is highest (1.04) at −0.65 eV. Unaveraged, it is under 0.002, as in a gap or a very light band, from about +0.63 to +1.48 eV."]}, "run_times": {"this_property": ["Our DFT code, r²SCAN+rVV10 single point with density of states (12 atoms, 180 k-points, 1,088-point k-mesh for the density of states): 70 s on 16 vCPUs (Intel Xeon)."]}}